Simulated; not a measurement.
{"formula": "TlCdBr3", "space_group": "Pnma", "property": "relaxed structure and formation energy", "method": {"name": "r²SCAN+rVV10", "program": "our DFT code", "known_error": "On compounds with a large volume per atom in our tests, it missed measured formation enthalpies by 0.06 eV per atom and volumes by 1.7% on average. Its competing phases and elements may have used any of our builds. Put on one zero, their energies agreed within 0.13 meV per atom in nine of ten, but about one magnetic run in fifty ended in another state."}, "notes": ["A learned potential took the relaxation's first steps, and DFT finished it. No distortion of lower symmetry was looked for, except any that an order of spins or orbitals brings, so the crystal may be unstable against one.", "The values with spin–orbit coupling rest on a further run, with no atom moved. All the others leave it out. In our tests on six compounds, our DFT code and VASP differed by 0.01 eV per atom on average in the coupling's effect on the formation energy.", "The hull is built from a list of measured and predicted phases of these elements, in the same method. Most of those were relaxed by a learned potential and then loosely by DFT, which in a few left the potential's cell as it was.", "Without spin–orbit coupling, which lowers free atoms of Tl, Pb, Bi and Po, the cohesive energy is too high.", "A label such as Br1 counts that element's sites, in the structure's order.", "The formation energy is relative to hcp Tl, hcp Cd and solid Br₂.", "Our list of phases has no other structure of this formula, so none was compared.", "Without spin–orbit coupling, the gap in r²SCAN+rVV10 of a halide of Tl or Pb is typically about 10% too narrow.", "With spin–orbit coupling a gap in r²SCAN+rVV10 is usually too narrow, so it needn't be nearer the real one than the gap without."], "values": {"formation_energy_eV_per_atom": -1.033, "energy_above_hull_meV_per_atom": 0, "cohesive_energy_eV_per_atom": 2.66, "band_gap_eV": 3.12, "gap_is_direct": false, "least_direct_gap_eV": 3.15, "density_g_per_cm3": 6.28, "volume_Å3_per_atom": 29.44, "magnetic_order": "none", "formation_energy_with_spin_orbit_eV_per_atom": -0.995, "band_gap_with_spin_orbit_eV": 2.84, "least_direct_gap_with_spin_orbit_eV": 3.07, "dimensions_of_bonding": 3, "is_polar": false, "nearest_neighbours_Å": {"Cd–Br": 2.68, "Tl–Br": 3.35}, "neighbours": {"Tl": "9 Br (8 at 3.35 to 3.53 and 1 at 3.95 Å)", "Cd": "6 Br at 2.68 to 2.83 Å [CdBr₆ octahedron, angles 85 to 96°]", "Br1": "1 Cd at 2.68 Å and 4 Tl (2 at 3.35 and 2 at 3.38 Å)", "Br2": "2 Cd at 2.77 Å (96° apart) and 3 Tl (2 at 3.43 and 1 at 3.53 Å)", "Br3": "3 Cd (1 at 2.82 and 2 at 2.83 Å) and 2 Tl at 3.46 and 3.95 Å"}, "lowest_mixture_of_other_formulas": [{"formula": "Tl4CdBr6", "space_group": "P4/mnc", "share_of_atoms": 0.55, "formation_energy_eV_per_atom": -0.993, "structure_is_by_analogy": true}, {"formula": "CdBr2", "space_group": "P6_3mc", "share_of_atoms": 0.45, "formation_energy_eV_per_atom": -1.048, "structure_is_from": "the Materials Project"}], "energy_above_that_mixture_meV_per_atom": -16}, "measured": ["Measured at an unlisted temperature: a = 9.379 Å, b = 4.130 Å and c = 15.419 Å (Izvestiya Akademii Nauk SSSR, Neorganicheskie Materialy 29, 589, 1993; COD 1535385). The relaxed volume is 1.4% smaller. In the measured cell, the relaxed fractional coordinates put every atom within 0.05 Å of its measured place.", "Measured: volume 29.86 Å³/atom (diffraction)."], "structure": {"cell": {"a": 9.331, "b": 4.115, "c": 15.331}, "sites": [["Tl", "4c", 0.0666, 0.25, 0.1758], ["Cd", "4c", 0.3333, 0.25, 0.9431], ["Br", "4c", 0.2093, 0.25, 0.7856], ["Br", "4c", 0.3361, 0.25, 0.5067], ["Br", "4c", 0.4744, 0.25, 0.1056]], "relaxed_in": "r²SCAN+rVV10", "before_relaxation": {"source": "a measured one from the Crystallography Open Database", "space_group": "Pnma", "cell": {"a": 9.379, "b": 4.13, "c": 15.419}, "sites": [["Tl", "4c", 0.0668, 0.25, 0.176], ["Cd", "4c", 0.3319, 0.25, 0.9437], ["Br", "4c", 0.2109, 0.25, 0.7886], ["Br", "4c", 0.3357, 0.25, 0.5054], ["Br", "4c", 0.4769, 0.25, 0.1058]]}}, "notes_on_the_results": {"notes": ["Through its 9 Br, Tl shares faces with 4 Tl and 1 Cd, edges with 2 Tl and 4 Cd, and corners with 4 Tl and 5 Cd. Through its 6 Br, Cd shares a face with 1 Tl, edges with 4 Tl and 4 Cd, and corners with 5 Tl.", "No moments survive from a start with parallel spins.", "The band gap is indirect, from Γ to the zone-boundary point k = (0, 0, 0.5). At their nearest, the two edges' k-points lie 0.20 Å⁻¹ apart. The least direct gap lies at the zone-boundary point k = (0, 0, 0.5). Here k is in the reciprocal axes of the conventional cell."]}, "run_times": {"relaxation_and_ground_state": ["Our DFT code, r²SCAN+rVV10 single point, 2 runs (20 atoms): 14 s (12 k-points) and 34 s (16 k-points, spin-polarised) on 4 vCPUs (AMD EPYC).", "Our DFT code, r²SCAN+rVV10 relaxation, 2 runs (20 atoms): 15 s (16 k-points, 7 steps) and 15 s (72 k-points, 2 steps) on 16 vCPUs (AMD EPYC).", "Our DFT code, r²SCAN+rVV10 single point with band energies, 2 runs (20 atoms, 16 k-points): 10 s (bands at 20 k-points) and 18 s (bands at 45 k-points) on 16 vCPUs (AMD EPYC).", "Our DFT code, r²SCAN+rVV10 single point with band energies (20 atoms, 16 k-points, bands at 7 k-points): 19 s on 4 vCPUs (AMD EPYC).", "Our DFT code, r²SCAN+rVV10+SOC single point with band energies, 2 runs (20 atoms, 12 k-points): 22 s (with a search for the band edges over many further k-points) and 27 s (bands at 12 k-points) on 16 vCPUs (AMD EPYC).", "Together these used 33 vCPU-minutes."]}}